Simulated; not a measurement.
{"formula": "MgSeO3", "space_group": "Pnma", "property": "quasiparticle band gap", "method": {"name": "G₀W₀ from r²SCAN, without phonons or spin–orbit coupling, but for the values that name the coupling", "program": "dft", "known_error": "In our tests on 25 oxides such as SnO₂, CaO and LaAlO₃, G₀W₀ from r²SCAN missed 12 measured band gaps by 0.4 eV on average, either way, and lay 0.3 above 13 edges of absorption."}, "notes": ["For the gap with spin–orbit coupling, each band edge is moved as the coupling moves it in r²SCAN.", "Excitons absorb light below this gap: by some tens of meV in a covalent semiconductor, by up to several tenths of an eV in an oxide, and by 1 to 4 eV where molecular ions or separate groups, such as NO₂⁻ or VO₄³⁻, hold them.", "The DFT code gives the quasiparticle levels, and our own scripts extrapolate them in plane waves and k-points and interpolate them onto a denser mesh of k-points.", "Coordinates of k are in the reciprocal axes of the conventional cell.", "The remaining notes are on the crystal's structure and ground state.", "A real form can lie above another if it is made at high pressure or temperature. DFT can also misrank two forms, as r²SCAN puts rutile above anatase, and hcp Co above bcc."], "caution": "The crystal's structure or ground state is in some doubt; see the notes after the results.", "structure": {"cell": {"a": 5.933, "b": 7.663, "c": 5.004}, "sites": [["Mg", "4a", 0, 0, 0], ["Se", "4c", 0.0224, 0.25, 0.4819], ["O", "4c", 0.0691, 0.25, 0.8208], ["O", "8d", 0.1825, 0.0787, 0.3619]], "relaxed_in": "r²SCAN", "starting_structure": "a calculated one from the Materials Project"}, "values": {"band_gap_eV": 6.79, "gap_type": "indirect", "valence_top_at": "zone-boundary point k = (0, 0.5, 0)", "conduction_bottom_at": "zone-boundary point k = (0, 0.5, 0.5)", "least_direct_gap_eV": 7.1, "least_direct_gap_at": "near k = (0, 0.42, 0.23)", "numerical_error_eV": 0.08, "quasiparticle_weight_at_valence_top": 0.8, "quasiparticle_weight_at_conduction_bottom": 0.83, "gap_between_the_same_states_in_r²SCAN_eV": 4.66, "gap_between_the_same_states_with_bare_exchange_eV": 13.2, "band_gap_with_spin_orbit_eV": 6.77, "least_direct_gap_with_spin_orbit_eV": 7.09}, "ground_state": {"method": "r²SCAN", "program": "dft", "energy_above_hull_meV_per_atom": 37, "band_gap_eV": 4.66, "magnetic_order": "none"}, "notes_on_the_results": {"notes": ["On 32 k-points, with the screening and the empty bands cut off at 100 eV, G₀W₀'s gap is an unconverged 6.45 eV. Extrapolating the mesh, from 16 and 32 points, changes that by −0.01 eV. Extrapolating the basis, by runs with harder PAW files and cutoffs of up to 260 eV on a coarser mesh, and by a remainder that is fitted to higher cutoffs in small cells, changes it by +0.34 eV. The numerical error is about ±0.08 eV, mostly from the basis.", "Spin–orbit coupling changes r²SCAN's gap by under 0.02 eV.", "The remaining notes are on the crystal's structure and ground state.", "The crystal lies 37 meV per atom above another structure of this formula, one built by analogy with a form of NiSeO₃, in space group C2/c."]}, "run_times": {"this_property": ["G₀W₀@r²SCAN quasiparticle energies with their ground state, 4 runs (20 atoms): from 9 s (2 k-points, 605 bands, 100 eV screening cutoff) to 39 s (2 k-points, 1,183 bands, 165 eV screening cutoff) on 4 vCPUs (AMD EPYC), summing to 1.9 min.", "G₀W₀@r²SCAN quasiparticle energies with their ground state, 2 runs (20 atoms): 28 s (32 k-points, 605 bands, 100 eV screening cutoff) and 33 s (2 k-points, 2,254 bands, 260 eV screening cutoff) on 16 vCPUs (AMD EPYC).", "r²SCAN single point with band energies, 2 runs (20 atoms, 54 k-points): 10 s (bands at 7 k-points) and 12 s (bands at 2 k-points) on 4 vCPUs (AMD EPYC).", "r²SCAN+SOC single point with band energies (20 atoms, 54 k-points, with a search for the band edges over many further k-points): 11 s on 16 vCPUs (AMD EPYC).", "Together these used 28 vCPU-minutes."]}}